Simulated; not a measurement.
{"formula": "YCuOSe", "space_group": "P4/nmm", "property": "point defect", "of": {"defect": "Cu on Y's site"}, "method": {"name": "r²SCAN supercell at one k-point, searched from several starting structures in PBEsol, corrected for its size, and set against HSE06's band edges", "program": "VASP 6.6.1, with our DFT code for the band edges and the permittivity, and pydefect 0.10.1 for the correction"}, "notes": ["Charges from 0 to −4 were calculated, in a supercell of 64 atoms whose images lie 11.0 Å apart. There, at one mean-value k-point, away from Γ, VASP relaxed 16 defect structures with PBEsol, and then, with r²SCAN, the best at each charge that the defect held. A relaxation stops, often at its first step in the second functional, once it is predicted to gain under 4 meV more in the first or 8 meV in the second, and that gain is counted. One that runs out of steps may have up to 50 meV left. The size correction (after Kumagai and Oba) uses a static permittivity of 14 to 21 by axis.", "Only the nearest neighbours are listed, so longer bonds may be left out.", "The remaining notes are on the crystal's structure and ground state.", "r²SCAN puts Cu's and Ag's filled d levels too high, so such a compound's gap is typically 0.6 to 1.1 eV too narrow, and can close."], "caution": "Some of these results are doubtful; see the notes after them.", "structure": {"origin_choice": 2, "cell": {"a": 3.872, "c": 8.737}, "sites": [["Y", "2c", 0.25, 0.25, 0.3723], ["Cu", "2a", 0.75, 0.25, 0], ["O", "2b", 0.75, 0.25, 0.5], ["Se", "2c", 0.25, 0.25, 0.8185]], "relaxed_in": "r²SCAN", "starting_structure": "a calculated one from the Materials Cloud three-dimensional crystals database, as copied in the data set Massive Atomic Diversity"}, "values": {"stable_charges": null, "transition_levels": null, "formation_energy_with_fermi_level_at_valence_band_top_eV": null, "formation_energy_with_fermi_level_in_mid_gap_eV": null}, "ground_state": {"method": "r²SCAN", "program": "our DFT code", "energy_above_hull_meV_per_atom": 13, "magnetic_order": "none"}, "notes_on_the_results": {"notes": ["The band edges are HSE06's, by our DFT code, 2.4 eV apart. Aligned by the mean electrostatic potential, HSE06's valence-band top lies 0.61 eV below r²SCAN's, and its conduction-band bottom 0.06 eV above r²SCAN's, whose gap is 1.77 eV with the supercell's settings. Unless it is said below, a deep level stays put while those edges move, so its depth changes by that edge's shift.", "The defect's levels aren't settled, since at a charge of −1 a run didn't finish or didn't settle.", "The study goes on without counting those runs of the defect, so none of the numbers below is settled. As the Fermi level rises through the gap, the defect's charge goes from 0 to −1, then −2. (0/−1) isn't settled: at a charge of 0, a further hole may well be held like the one before it, but this method can't show by how much. (−1/−2) lies 1.72 eV above the valence-band top and 0.71 eV below the conduction-band bottom. It isn't known whether the defect can turn positive.", "At a charge of −2, it has 4 O at 2.07 to 2.11 Å, where Y had 4 O at 2.23 Å and 4 Se at 3.20 Å (of which 4 Se are now 3.66 Å away), and lies 0.8 Å off the site. At a charge of −1, with one unpaired electron and 61% of the atoms' spin on one Cu, it has 4 O at 1.96 Å, where Y had 4 O at 2.23 Å and 4 Se at 3.20 Å (of which 4 Se are now 3.80 Å away), and lies 0.9 Å off the site.", "Formation energy, not settled: 1.29 eV with the Fermi level in mid-gap (2.47 eV or less at the valence-band top and −0.63 eV at the conduction-band bottom), under the conditions of growth that favour the defect most, with chemical potentials, counted from the elements at 0 K, of 0.00 eV for Cu and −5.58 eV for Y, in equilibrium with elemental Cu, solid Cu₃Se₂ from the Materials Project, solid Y₂O₂Se from the Materials Project and solid Y₂O₃ from the Materials Project. Under the conditions that favour it least, it costs 0.80 eV more. Where the energy is below zero, the defect would form until it had moved the Fermi level. These energies put the crystal 13 meV per atom above its competing phases of other formulas, which is within the functional's error, so it is taken as level with them, which narrows the chemical potentials' range or fixes them.", "At a charge of −2 the defect can capture a hole from the valence-band top, which frees 1.72 eV. Its luminescence isn't settled, since its levels aren't, so these numbers are only for information. The atoms then move, by 2.3 amu^½ Å in mass-weighted distance, and give 0.64 eV to phonons, so the emission peaks at 1.08 eV. Of that relaxation, 0.18 eV is the correction for the cell's size, mostly for the ions' polarisation beyond it. The motion and its forces are only those within the cell. By the forces that set off that motion, the phonons' mean energy is 39 meV, and so the Huang–Rhys factor is 16. That makes the band 0.37 eV wide at half its height in the cold, and 0.47 eV at 300 K. The two states' parabolas cross 0.45 eV up, which is the classical barrier to capture without light. Any error in HSE06's gap passes into these energies.", "At a charge of −1 at least one starting structure didn't settle, or rearranged the whole cell, and is left out. Where Cu has a partly filled d or f shell, its levels are less sure, since r²SCAN misplaces such a shell.", "These further numbers aren't settled. By r²SCAN's own states, at 0, −1, −2 and −4, (0/−1) lies 4.12 eV inside the valence band. A level so far inside a band says little of the defect, since one of its two states is then far from the lowest at its charge."], "on_the_method": {"known_error": "This sort of defect wasn't checked systematically, but donors' levels deeper than 0.1 eV were 0.4 eV from measured ones on average, and anion vacancies' 0.6 eV; formation energies were 0.5 eV off for Schottky and Frenkel pairs, nearly all in halides, and a like calculation of neutral oxygen vacancies was 0.8 eV off."}}, "run_times": {"this_property": ["Our DFT code, r²SCAN single point (8 atoms, 72 k-points): 7 s on 4 vCPUs (AMD EPYC).", "Our DFT code, HSE06 single point with band energies (8 atoms, 72 k-points, bands at 1 k-point): 24 s on 16 vCPUs (AMD EPYC).", "Our DFT code, r²SCAN single point with band energies (8 atoms, 128 k-points, bands at 4 k-points): 8 s on 4 vCPUs (AMD EPYC).", "Our DFT code, r²SCAN DFPT Γ-point phonons, permittivity and Born charges with their ground state (8 atoms, 100 k-points, further k-points of its own for the field's response): 24 s on 16 vCPUs (AMD EPYC).", "pydefect, finite-size charge corrections, 17 runs: 2 to 3 s each on 4 vCPUs, summing to 40 s.", "Its runs, timed or not, include those on the perfect crystal, and any on an element, but not those behind its hull of competing phases."]}}